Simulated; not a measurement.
{"formula": "CuAlAsO", "space_group": "P4/nmm", "property": "optical response and colour of a metal", "method": {"name": "r²SCAN", "program": "dft", "known_error": "In our tests on 21 metals, its reflectance near 633 nm missed the measured one by 4 percentage points in the median, but by 19 to 28 in copper, TiN and AuAl₂, and in an earlier test by 38 in VN."}, "notes": ["The spectrum is that of independent particles, without local fields or spin–orbit coupling. The free electrons' damping isn't calculated, but taken as 0.1 eV. The transitions between bands are smeared by 0.1 eV, and their lifetimes, which would smooth peaks and dips, are left out.", "r²SCAN puts the filled d bands of Cu too high, so any transitions from them begin too low, in a true metal by some tenths of an eV.", "The lowest plasmon is taken as the first energy at which ε₁ rises through zero with an ε₂ under 2, or under 5 if that zero is sharp. The strongest peak of energy loss can lie far higher. Over 8 eV ε₁ often grazes zero, so the plasmon can be many eV wide, and another zero could have counted. Its energy hasn't been tested against measurement."], "values": {"unscreened_plasma_energy_of_free_electrons_eV": 5.23, "least_unscreened_plasma_energy_over_polarisations_eV": 1.03, "polarisation_of_plasmon_and_onset": "across c", "lowest_plasmon_eV": 9.61, "interband_onset_eV": null, "reflectance_percent": {"450 nm": 57, "550 nm": 53, "633 nm": 49, "650 nm": 50}, "permittivity_at_633_nm": {"ε1": 3.1, "ε2": 12}, "dip_in_reflectance": {"wavelength_nm": 620, "reflectance_percent": 48}, "interband_ε2": {"0.5 eV": 7.8, "0.75 eV": 6.6, "1 eV": 7.5, "1.25 eV": 8.1, "1.5 eV": 13, "2 eV": 13, "3 eV": 13, "5 eV": 7.5}, "colour_CIELAB": {"L*": 78, "a*": -3, "b*": -4, "C*": 5}, "sunlight_absorbed_by_an_opaque_piece_percent": 43, "daylight_through_a_10_nm_film_percent": 26, "width_of_hyperbolic_range_eV": 0.93, "absorption_of_a_small_sphere_in_water_um2_per_um3": {"400 to 700 nm": 17, "700 to 1350 nm": 6.0}, "mean_interband_ε2_from_800_to_2500_nm": 8.3}, "structure": {"origin_choice": 2, "cell": {"a": 3.447, "c": 9.11}, "sites": [["Cu", "2a", 0.75, 0.25, 0], ["Al", "2c", 0.25, 0.25, 0.4102], ["As", "2c", 0.25, 0.25, 0.8041], ["O", "2b", 0.75, 0.25, 0.5]], "relaxed_in": "r²SCAN", "starting_structure": "a calculated one from the Open Quantum Materials Database"}, "ground_state": {"method": "r²SCAN", "program": "dft", "energy_above_hull_meV_per_atom": 416, "magnetic_order": "none"}, "notes_on_the_results": {"notes": ["A reflectance is a flat surface's at normal incidence, and the colour is that of its mirror reflection in daylight. They and ε are means over polarisations. The film is free-standing, and the sunlight is AM1.5G. The sphere is far smaller than the wavelength, and a value for a range is a mean over photon energy. The dip is the lowest clear local minimum from 390 to 750 nm, and its place is only rough.", "The crystal is so anisotropic that the film is calculated from the whole tensor of ε, and not from its mean. The film's value is the daylight that passes through flat grains which are much wider than the wavelength, averaged over all their orientations, for unpolarised light that falls face on. A single crystal 10 nm thick would pass 24 to 29%, depending on its orientation. A film whose grains are far smaller than its thickness would pass 27%, by Bruggeman's effective medium. We haven't tested either model of the grains against a measured film, and grains of a size between them can give a value outside both.", "The free electrons' plasma energy is 5.23 eV (6.4 across c and 1.0 along c). The plasmon is given for light polarised across c, where the crystal conducts best. That polarisation's ε₁ first rises through zero at 4.01 eV, but with an ε₂ of 4.2 that is too damped to count as a plasmon. With such a loss a zero counts only if its width is under a fifth of its energy, and this one's width is 2.18 eV. The lowest zero that is sharp, or has little loss, is the plasmon at 9.61 eV.", "Up to 8 eV, the mean ε₂ of the transitions between bands has local peaks of 15 at 1.7 eV, 16 at 2.2 eV, 14 at 2.9 eV and 8.9 at 5.4 eV. For light polarised across c, the ε₂ of the transitions between bands is already over 1 at 0.3 eV, the lowest energy that is looked at, so no onset is given. A clear window, in which it stays under 1 just above the plasmon, is looked for only where the plasmon lies under 5 eV.", "At 633 nm, by axis, ε is −3.2 + 14i across c and 16 + 9.3i along c. Depending on the polarisation, it reflects 53% across c and 40% along c, a contrast of 13 points.", "Between 0.5 and 5 eV, a small sphere of it in water absorbs with its most prominent peak at 3.44 eV, where its cross-section for each volume is 75 μm² per μm³ and ε is −2.6 + 3.6i for the polarisation that absorbs most. The sphere's plasmon needs ε₁ near −3.5 and a small ε₂.", "From 0.3 eV, the lowest energy that is looked at, to 1.23 eV the crystal is hyperbolic: ε₁ is negative for one polarisation and positive for another, and in both larger in size than ε₂. The loss matters least at 0.64 eV, where ε is −83 + 24i across c and 15 + 4.3i along c. Its upper end is set by the negative ε₁, and just beyond it ε is −10 + 11i across c."]}, "run_times": {"this_property": ["r²SCAN single point with independent-particle optics (8 atoms, 588 k-points, 147-point k-mesh for the optics, 81 bands, k·p interpolation between the k-points): 39 s on 4 vCPUs (AMD EPYC)."]}}